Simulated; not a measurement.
{"formula": "AgGa3As2Se2", "space_group": "P-4m2", "property": "effective masses", "method": {"name": "r²SCAN without spin–orbit coupling or phonons, as the bare bands' conductivity masses, averaged over each edge's carriers at 300 K", "program": "The DFT code and BoltzTraP2 26.3.1"}, "notes": ["A carrier's mass is the harmonic mean over directions.", "The distance to the next band is the least at one k-point, among the states within 0.1 eV of the edge.", "Spin–orbit coupling splits a degenerate valence top, and can make the holes' density-of-states mass lighter.", "The remaining notes are on the crystal's structure and ground state.", "r²SCAN puts Cu's and Ag's filled d levels too high, so such a compound's gap is typically 0.6 to 1.1 eV too narrow, and can close."], "caution": "Some of these results are doubtful; see the notes after them.", "structure": {"cell": {"a": 3.992, "c": 11.976}, "sites": [["Ag", "1a", 0, 0, 0], ["Ga", "1d", 0, 0, 0.5], ["Ga", "2f", 0.5, 0.5, 0.2637], ["As", "2g", 0, 0.5, 0.3814], ["Se", "2g", 0, 0.5, 0.855]], "relaxed_in": "r²SCAN", "starting_structure": "a calculated one, made by putting other elements into a structure from the Materials Project or the Crystallography Open Database and relaxing it with the learned potential PET-OMat"}, "values": {"electron_mass_mₑ": 0.072, "electron_masses_by_direction_mₑ": {"in the ab plane": 0.063, "along c": 0.11}, "electron_density_of_states_mass_mₑ": 0.068, "effective_density_of_conduction_states_at_300_K_per_cm3": 4.4e+17, "conduction_bottom_at": "Γ", "distance_to_the_next_conduction_band_eV": 1.14, "hole_mass_mₑ": 0.67, "hole_masses_by_direction_mₑ": {"in the ab plane": 0.6, "along c": 0.88}, "hole_density_of_states_mass_mₑ": 1.5, "effective_density_of_valence_states_at_300_K_per_cm3": 4.6e+19, "valence_top_at": "Γ", "distance_to_the_next_valence_band_eV": 0.0}, "ground_state": {"method": "r²SCAN", "program": "dft", "energy_above_hull_meV_per_atom": 17, "magnetic_order": "none"}, "notes_on_the_results": {"notes": ["Two bands meet at the valence top.", "The gap of these bands, 0.45 eV, is well under HSE06's with spin–orbit coupling, 0.88, so a light band's mass is probably too light."], "on_the_method": {"known_error": "These bands' gap is far from HSE06's, which our tests don't cover, and a light band's mass can then be off by a factor of two or more."}}, "run_times": {"this_property": ["r²SCAN single point with band energies, 2 runs (8 atoms, 128 k-points): 17 s (bands at 44 k-points) and 33 s (bands at 139 k-points) on 4 vCPUs (AMD EPYC).", "r²SCAN single point with band energies, 4 runs (8 atoms, 128 k-points): from 17 s (bands at 250 k-points) to 22 s (bands at 320 k-points) on 16 vCPUs (AMD EPYC), summing to 75 s.", "BoltzTraP2, band interpolation and Boltzmann transport (8 atoms, 3 bands, 652 irreducible k-points): 16 s on 4 vCPUs (Intel Xeon).", "Together these used 24 vCPU-minutes."]}}